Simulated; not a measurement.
{"formula": "NdIrSi3", "space_group": "I4mm", "property": "Seebeck coefficient against doping and temperature", "of": {"carriers": "holes"}, "method": {"name": "Boltzmann equation at a constant relaxation time, on r²SCAN's bands with spin–orbit coupling", "program": "VASP 6.6.1 and BoltzTraP2 26.3.1", "known_error": "In our tests on six undoped semimetals at 300 K, it had the wrong sign in four, and missed the measured coefficients by 9 to 177 μV/K. In later tests with our DFT code on ScAs and WSi₂, whose bands overlap by over 1 eV, it had the right signs, and missed their small coefficients by up to 7 μV/K. Our only test on a doped crystal whose bands overlap by over 0.1 eV in r²SCAN was Cu₃SbSe₄, which is really a semiconductor, and there it missed measured coefficients by up to 340 μV/K."}, "notes": ["The bands are VASP's, with its own PAW files, since our DFT code can't give spin–orbit coupling with the PAW files that we made to hold 4f in the core. So their gap without the coupling can differ from the ground state's.", "Each mass is that of one parabolic band with as many holes and the same conductivity or Seebeck coefficient. Those are of the holes alone, and count the undoped crystal's own among them.", "The values without an axis are for grains of all orientations side by side.", "While one sign of carrier conducts, the coefficient depends on how the relaxation time changes with energy, and not on its length. The second set of values has scattering in proportion to the density of states, which in doped crystals missed measurements by more, nearly always falling short, and sometimes had the wrong sign. Among undoped semimetals it had the measured sign in CoSi, NbP, NbAs, TaAs and ScAs, but on r²SCAN's bands not in Fe₂VAl.", "Doping only moves the Fermi level in the static crystal's bands, which is crude at 10²¹ per cm³. Phonon drag and polarons are left out, and whether the crystal can be so doped or so heated isn't calculated.", "The remaining notes are on the crystal's structure and ground state.", "Nd is calculated as trivalent, with its 4f electrons held in the core, so their moment and levels are left out. Its PAW file is pslibrary's, regenerated with an added f projector that was set by agreement with VASP.", "The ground state's values with spin–orbit coupling are our DFT code's without it, plus the changes that VASP finds in r²SCAN, since our DFT code can't add it with our PAW files that hold 4f electrons in the core."], "caution": "Some of these results are doubtful; see the notes after them.", "structure": {"cell": {"a": 4.246, "c": 9.818}, "sites": [["Nd", "2a", 0, 0, 0], ["Ir", "2a", 0, 0, 0.3445], ["Si", "2a", 0, 0, 0.5848], ["Si", "4b", 0, 0.5, 0.2357]], "relaxed_in": "r²SCAN", "starting_structure": "a calculated one from the Materials Project"}, "values": {"net_doping_per_cm3": [1e+18, 1e+19, 1e+20, 1e+21], "seebeck_coefficient_microvolt_per_K": {"300 K": [2, 2, 2, 4], "600 K": [4, 4, 4, 6], "900 K": [5, 5, 6, 7]}, "seebeck_coefficient_with_scattering_by_density_of_states_microvolt_per_K": {"300 K": [5, 5, 4, 3], "600 K": [11, 11, 11, 9], "900 K": [15, 15, 15, 14]}, "seebeck_coefficient_by_axis_microvolt_per_K": {"a": {"300 K": [1, 1, 1, 4], "600 K": [2, 2, 2, 5], "900 K": [2, 2, 2, 4]}, "c": {"300 K": [3, 3, 3, 4], "600 K": [7, 7, 7, 8], "900 K": [13, 13, 13, 13]}}, "conductivity_over_relaxation_time_1e18_per_ohm_m_s": {"300 K": [320, 320, 320, 330], "600 K": [320, 320, 320, 330], "900 K": [330, 330, 330, 330]}, "conductivity_over_relaxation_time_by_axis_1e18_per_ohm_m_s": {"a": {"300 K": [330, 330, 330, 330], "600 K": [330, 330, 330, 340], "900 K": [340, 340, 340, 340]}, "c": {"300 K": [310, 310, 310, 320], "600 K": [310, 310, 310, 320], "900 K": [310, 310, 310, 320]}}, "undoped_seebeck_coefficient_microvolt_per_K": {"300 K": 2, "600 K": 4, "900 K": 5}, "undoped_seebeck_coefficient_with_scattering_by_density_of_states_microvolt_per_K": {"300 K": 5, "600 K": 11, "900 K": 15}, "undoped_seebeck_coefficient_by_axis_microvolt_per_K": {"a": {"300 K": 1, "600 K": 2, "900 K": 2}, "c": {"300 K": 3, "600 K": 7, "900 K": 13}}, "undoped_conductivity_over_relaxation_time_1e18_per_ohm_m_s": {"300 K": 320, "600 K": 320, "900 K": 330}, "undoped_conductivity_over_relaxation_time_by_axis_1e18_per_ohm_m_s": {"a": {"300 K": 330, "600 K": 330, "900 K": 340}, "c": {"300 K": 310, "600 K": 310, "900 K": 310}}, "undoped_carriers_of_each_sign_per_cm3": {"300 K": 3.3e+21, "600 K": 3.3e+21, "900 K": 3.4e+21}, "fermi_level_below_the_valence_band_top_eV": {"300 K": [0.63, 0.63, 0.64, 0.7], "600 K": [0.63, 0.63, 0.64, 0.7], "900 K": [0.63, 0.64, 0.64, 0.7]}, "conductivity_mass_in_electron_masses": {"300 K": [0.71, 0.71, 0.71, 0.69], "600 K": [0.7, 0.7, 0.7, 0.69], "900 K": [0.69, 0.69, 0.69, 0.68]}, "seebeck_mass_in_electron_masses": {"300 K": [1.2, 1.2, 1.2, 1.5], "600 K": [1.3, 1.3, 1.3, 1.3], "900 K": [1.3, 1.3, 1.3, 1.3]}, "highest_power_factor_over_relaxation_time_1e10_W_per_m_K2_s": {"300 K": 0.5, "600 K": 1.1, "900 K": 1.7}, "doping_at_that_power_factor_per_cm3": {"300 K": 1e+21, "600 K": 1e+21, "900 K": 1e+21}, "seebeck_coefficient_at_that_power_factor_microvolt_per_K": {"300 K": 4, "600 K": 6, "900 K": 7}, "overlap_of_these_bands_eV": 1.93}, "ground_state": {"method": "r²SCAN", "program": "our DFT code", "energy_above_hull_meV_per_atom": 0, "magnetic_order_without_4f_moments": "none"}, "notes_on_the_results": {"notes": ["The undoped crystal's own electrons and holes change the coefficient by 10 μV/K or more up to 10²¹ per cm³ at 300 K, up to 10²¹ at 600 K and up to 10²¹ at 900 K, and the second set's often at heavier doping and lower temperature too. Those values hang on the overlap, and on giving electrons and holes the same relaxation time. In our DFT code and without spin–orbit coupling, HSE06 gives these bands no gap.", "The bands have an overlap of 1.93 eV, against an overlap of 1.83 eV without spin–orbit coupling. A narrow gap or an overlap can change much with the method, and these results with it. The 4f electrons of Nd are held in the core. That leaves out their moments, which would scatter the carriers, and their levels, which may lie in the gap and trap them.", "Within 0.3 eV of their top, the valence bands have maxima at a point near k = (0.25, 0, 1) (4 valleys, in one spin–orbit branch), at a point near k = (0.08, 0, 1) (one valley, in one spin–orbit branch, 0.06 eV lower), at a point near k = (0, 0, 0.73) (2 valleys, in one spin–orbit branch, 0.07 eV lower) and at a point near k = (0.26, 0, 0.99) (4 valleys, in one spin–orbit branch, 0.14 eV lower). Here k is in the reciprocal axes of the conventional cell. Valleys with a barrier of under 15 meV between them count as one. Where the coupling parts the spins, a valley that is named for a point may lie beside it.", "BoltzTraP2 interpolated the bands from 795 k-points that symmetry leaves distinct, and misses further points in and around the overlap by about 4 meV.", "If the real crystal has a gap, even HSE06 may leave it too narrow or closed, since the structure was relaxed without one, which can move the bonds that set it.", "The undoped values hang on the overlap, and the coefficient above all on the assumption that electrons and holes have the same relaxation time.", "The highest power factor is sought among the dopings of 10¹⁷ to 10²¹ per cm³ that give the coefficient the carriers' own sign, and leave the Fermi level within 0.5 eV of the overlap. At 300, 600 and 900 K it is still rising at one of those limits. At 300, 600 and 900 K its coefficient is under 100 μV/K in size, so the carriers' own conduction of heat would leave a poor thermoelectric."]}, "run_times": {"this_property": ["VASP, r²SCAN single point, 2 runs (5 atoms): 21 s (75 k-points, light settings) and 64 s (512 k-points) on 4 vCPUs (AMD EPYC).", "VASP, r²SCAN single point with band energies (5 atoms, 512 k-points, bands at 128 k-points): 3.0 min on 4 vCPUs (AMD EPYC).", "VASP, r²SCAN+SOC single point with band energies, 4 runs (5 atoms, 600 k-points): from 8.8 min (bands at 50 k-points) to 15 min (bands at 265 k-points) on 16 vCPUs, summing to 47 min.", "BoltzTraP2, band interpolation and Boltzmann transport (5 atoms, 14 bands, 795 irreducible k-points): 46 s on 4 vCPUs (AMD EPYC).", "BoltzTraP2, band interpolation and search for valleys (5 atoms, 14 bands, 795 irreducible k-points): 37 s on 4 vCPUs (AMD EPYC).", "Together these used 13 vCPU-hours."]}}